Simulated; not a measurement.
{"formula": "As2Se3", "space_group": "Pnma", "property": "point defect", "of": {"defect": "interstitial H"}, "method": {"name": "r²SCAN+rVV10 supercell at one k-point, searched from several starting structures in PBEsol, corrected for its size, and set against HSE06's band edges", "program": "VASP 6.6.1, with our DFT code for the band edges and the permittivity, and pydefect 0.10.1 for the correction", "known_error": "Hydrogen's levels were 0.07 eV from measured ones on average in eight semiconductors; formation energies were 0.5 eV off for Schottky and Frenkel pairs, nearly all in halides, and a like calculation of neutral oxygen vacancies was 0.8 eV off."}, "notes": ["H₂ is taken as no richer than at 1000 K and 1 bar, and all else is at 0 K.", "Only its likeliest places were calculated, so a lower one may have been missed. Only the nearest neighbours are listed, so longer bonds may be left out."], "caution": "Some of these results are doubtful; see the notes after them.", "structure": {"cell": {"a": 11.735, "b": 3.711, "c": 11.447}, "sites": [["As", "4c", 0.0521, 0.25, 0.1738], ["As", "4c", 0.3696, 0.25, 0.9599], ["Se", "4c", 0.0564, 0.25, 0.6239], ["Se", "4c", 0.2081, 0.25, 0.313], ["Se", "4c", 0.3675, 0.25, 0.5557]], "relaxed_in": "r²SCAN+rVV10", "starting_structure": "a calculated one from the Open Quantum Materials Database"}, "values": {"host_band_gap_eV": 1.28, "stable_charges": [1, -1], "transition_levels": [{"charges": "+1/-1", "above_valence_band_eV": 0.88, "below_conduction_band_eV": 0.4}], "formation_energy_with_fermi_level_at_valence_band_top_eV": {"+1": 0.38, "-1": 2.13}, "formation_energy_with_fermi_level_in_mid_gap_eV": 1.02, "growth_for_these_energies": {"favours_the_defect": "most", "chemical_potentials_from_elements_at_0_K_eV": {"H": -0.71}, "in_equilibrium_with": ["H₂ gas at 1000 K and 1 bar"]}}, "ground_state": {"method": "r²SCAN+rVV10", "program": "our DFT code", "energy_above_hull_meV_per_atom": 34, "magnetic_order": "none"}, "notes_on_the_results": {"notes": ["The perfect crystal gains by a distortion that a defect or a carrier set off in another calculation, so it is probably unstable at 0 K, and these numbers are for the undistorted form.", "Charges from +1 to −1 were calculated, in a supercell of 60 atoms whose images lie 11.1 Å apart. There, at one mean-value k-point, away from Γ, VASP relaxed twelve defect structures with PBEsol, and then, with r²SCAN+rVV10, the best at each charge that the defect held. A relaxation stops, often at its first step in the second functional, once it is predicted to gain under 4 meV more in the first or 8 meV in the second, and that gain is counted. One that runs out of steps may have up to 50 meV left. The size correction (after Kumagai and Oba) uses a static permittivity of 10 to over 200 by axis.", "Aligned by the mean electrostatic potential, HSE06's valence-band top lies 0.16 eV below r²SCAN+rVV10's, and its conduction-band bottom 0.23 eV above r²SCAN+rVV10's, whose gap is 0.89 eV with the supercell's settings. Unless it is said below, a deep level stays put while those edges move, so its depth changes by that edge's shift.", "The level (+1/−1) takes more than one electron at once (negative U), and there the charge 0 lies 0.40 eV higher by a hydrogen-like estimate.", "At a charge of +1, it has 1 Se at 1.49 Å. At a charge of −1, it has 1 As at 1.54 Å.", "At a charge of +1 at least one starting structure didn't settle, or rearranged the whole cell, and is left out.", "The remaining notes are on the crystal's structure and ground state.", "The crystal lies 34 meV per atom above another structure of this formula, a measured one (COD 9011471) in space group P2_1/c, whose strongest bonds, judged by their lengths, form layers.", "At its size, the gap in r²SCAN+rVV10 is typically 20 to 40% too narrow, by our tests, and can be under half the real one."]}, "run_times": {"this_property": ["Our DFT code, r²SCAN single point, 2 runs (20 atoms): 15 s (16 k-points) and 38 s (90 k-points) on 4 vCPUs (AMD EPYC).", "Our DFT code, r²SCAN single point with band energies, 3 runs (20 atoms, 48 k-points): from 15 s (bands at 15 k-points) to 61 s (bands at 89 k-points) on 16 vCPUs, summing to 93 s.", "Our DFT code, r²SCAN single point with band energies (20 atoms, 48 k-points, bands at 4 k-points): 29 s on 4 vCPUs (AMD EPYC).", "Our DFT code, HSE06 single point with band energies (20 atoms, 32 k-points, bands at 4 k-points): 4.0 min on 32 vCPUs (AMD EPYC).", "Our DFT code, r²SCAN DFPT Γ-point phonons, permittivity and Born charges with their ground state (20 atoms, 48 k-points, 400-point k-mesh for the field's response in a reduced basis): 48 min on 16 vCPUs (AMD EPYC).", "Our DFT code, r²SCAN DFPT permittivity and Born charges with their ground state (20 atoms, 180 k-points, further k-points of its own for the field's response): 6.8 min on 16 vCPUs (AMD EPYC).", "Our DFT code, r²SCAN DFPT Γ-point phonons with their ground state (20 atoms, 180 k-points): 4.2 min on 16 vCPUs (AMD EPYC).", "pydefect, finite-size charge corrections, 12 runs: 2 to 3 s each on 4 vCPUs (Intel Xeon), summing to 29 s.", "Its runs, timed or not, include those on the perfect crystal, and any on an element, but not those behind its hull of competing phases."]}}